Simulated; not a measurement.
{"formula": "K5Na3I8", "space_group": "R-3m", "property": "electric field gradients and quadrupole couplings", "method": {"name": "r²SCAN+rVV10", "program": "dft", "known_error": "In our tests on 74 crystals, 83 quadrupole couplings of various elements lay typically 10% from the measured ones, and within 25% four times in five, though small ones can be far off."}, "notes": ["The gradients are for atoms at rest. Vzz is the tensor's principal value of largest size. A coupling is the size of eQVzz/h, for the isotope's tabulated quadrupole moment Q (Stone, IAEA, INDC(NDS)-0833, 2021). A site's number counts its element's sites in the structure's order.", "Spin–orbit coupling is left out, which can move the gradients at and beside I. In our tests it moved some heavy elements' by next to nothing, and Bi's in Bi₂Se₃ by over half.", "The remaining notes are on the crystal's structure and ground state.", "The gap of a halide in r²SCAN+rVV10 is typically 25 to 35% too narrow, by our tests.", "With spin–orbit coupling a gap in r²SCAN+rVV10 is usually too narrow, so it needn't be nearer the real one than the gap without."], "caution": "Some of these results are doubtful; see the notes after them.", "structure": {"cell": {"a": 9.572, "c": 23.625}, "sites": [["K", "3a", 0, 0, 0], ["K", "3b", 0, 0, 0.5], ["K", "9d", 0.5, 0, 0.5], ["Na", "9e", 0.5, 0, 0], ["I", "6c", 0, 0, 0.2578], ["I", "18h", 0.1611, 0.8389, 0.5889]], "relaxed_in": "r²SCAN+rVV10", "starting_structure": "a calculated one from the Alexandria database"}, "values": {"sites": {"K1": {"Vzz_1e21_V_per_m2": 0.42, "asymmetry": 0.0, "isotope": "39K", "quadrupole_coupling_size_MHz": 0.608, "highest_NQR_line_MHz": 0.304}, "K2": {"Vzz_1e21_V_per_m2": -0.5, "asymmetry": 0.0, "isotope": "39K", "quadrupole_coupling_size_MHz": 0.724, "highest_NQR_line_MHz": 0.362}, "K3": {"Vzz_1e21_V_per_m2": -0.32, "asymmetry": 0.77, "isotope": "39K", "quadrupole_coupling_size_MHz": 0.463, "highest_NQR_line_MHz": 0.254}, "Na": {"Vzz_1e21_V_per_m2": 0.09, "asymmetry": 0.89, "isotope": "23Na", "quadrupole_coupling_size_MHz": 0.226, "highest_NQR_line_MHz": 0.127}, "I1": {"Vzz_1e21_V_per_m2": -0.67, "asymmetry": 0.0, "Vzz_axis": "along c", "isotope": "127I", "quadrupole_coupling_size_MHz": 11.1, "highest_NQR_line_MHz": 3.34}, "I2": {"Vzz_1e21_V_per_m2": -4.78, "asymmetry": 0.15, "Vzz_axis": "towards a neighbouring K", "isotope": "127I", "quadrupole_coupling_size_MHz": 79.6, "highest_NQR_line_MHz": 23.8}}}, "ground_state": {"method": "r²SCAN+rVV10", "program": "dft", "energy_above_hull_meV_per_atom": 13, "magnetic_order": "none"}, "notes_on_the_results": {"notes": ["By Löwdin's projections, I1's p orbital along the axis of Vzz holds 1.91 electrons, and the two across it 1.91 each on average; I2's p orbital along the axis of Vzz holds 1.92 electrons, and the two across it 1.91 each on average. These counts move charge from anions to cations, so they compare only between sites with like neighbours, and to about 0.03 electron. In our tests an imbalance of under 0.2 electron followed the gradient poorly.", "Where the asymmetry is near 1, Vzz's sign and axis say little."]}, "run_times": {"this_property": ["r²SCAN+rVV10 single point with electric field gradients (16 atoms, 4×4×4 k-mesh): 54 s on 4 vCPUs (Intel Xeon).", "r²SCAN+rVV10 single point (16 atoms, 4×4×4 k-mesh): 77 s on 4 vCPUs (Intel Xeon).", "Together these used 8.7 vCPU-minutes."]}}